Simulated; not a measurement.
{"formula": "Mg3SeS2", "space_group": "Cc", "property": "band gap under pressure", "method": {"name": "r²SCAN, from cells of slightly less and more volume with the shape and atoms relaxed, at 0 K", "program": "dft", "known_error": "In our tests of r²SCAN on nine mostly stiff crystals without moments, the gap's dE/d ln V was on average 1.0 eV from the measured one and its dE/dP 7 meV per GPa, though a soft crystal's error per GPa can be many times that."}, "notes": ["The remaining notes are on the crystal's structure and ground state.", "The gap in r²SCAN is typically 20 to 30% too narrow, by our tests."], "structure": {"cell": {"a": 7.048, "b": 12.214, "c": 7.043, "beta": 109.4}, "sites": [["Mg", "4a", 0, 0.0828, 0], ["Mg", "4a", 0.0153, 0.2435, 0.5009], ["Mg", "4a", 0.0179, 0.4105, 0.013], ["Se", "4a", 0.3858, 0.0851, 0.1286], ["S", "4a", 0.3856, 0.2524, 0.6301], ["S", "4a", 0.3863, 0.4172, 0.1297]], "relaxed_in": "r²SCAN", "starting_structure": "a calculated one from the Alexandria database"}, "values": {"gap_slope_with_pressure_meV_per_GPa": 89.2, "gap_slope_with_log_volume_eV": -5.02, "least_direct_gap_slope_with_log_volume_eV": -5.02, "hydrostatic_bulk_modulus_GPa": 56.3}, "ground_state": {"method": "r²SCAN", "program": "dft", "energy_above_hull_meV_per_atom": 27, "band_gap_eV": 3.74, "magnetic_order": "none"}, "notes_on_the_results": {"notes": ["With 2% less and more volume (steps of 0.02 in ln V), and the shape and atoms relaxed, the pressure changes by +1.17 and −1.08 GPa, which is a bulk modulus of 56.3 GPa. Each 1% of volume changes a by 0.33%, b by 0.34% and c by 0.33%, and the angles too.", "The r²SCAN gap changes by +101 meV when squeezed and by −99 meV when stretched, so dE/d ln V is −5.02 eV and dE/dP is 89.2 meV per GPa.", "The gap stays direct, so the least direct gap has nearly the same slope."]}, "run_times": {"this_property": ["r²SCAN relaxation in a fixed cell, 7 runs (12 atoms, 135 k-points): from 12 s (1 step) to 32 s (4 steps) on 16 vCPUs (AMD EPYC), summing to 2.7 min.", "r²SCAN single point with band energies, 3 runs (12 atoms, 36 k-points): from 15 s (bands at 24 k-points) to 21 s (bands at 44 k-points) on 4 vCPUs (AMD EPYC), summing to 52 s.", "Together these used 46 vCPU-minutes."]}}